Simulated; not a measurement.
{"formula": "CdSb2F12", "space_group": "P-1", "property": "band gap", "method": {"name": "HSE06, without phonons or spin–orbit coupling, but for the values that name the coupling", "program": "dft"}, "notes": ["The change that spin–orbit coupling makes to the gap is from HSE06 made self-consistent with it.", "Coordinates of k are in the reciprocal axes of the conventional cell."], "structure": {"cell": {"a": 5.02, "b": 5.552, "c": 8.598, "alpha": 105.06, "beta": 90.46, "gamma": 115.78}, "sites": [["Cd", "1a", 0, 0, 0], ["Sb", "2i", 0.2361, 0.4804, 0.7272], ["F", "2i", 0.1725, 0.7433, 0.2831], ["F", "2i", 0.1953, 0.7279, 0.6299], ["F", "2i", 0.2208, 0.7225, 0.9341], ["F", "2i", 0.2983, 0.2719, 0.861], ["F", "2i", 0.2939, 0.2563, 0.5434], ["F", "2i", 0.3383, 0.285, 0.2174]], "relaxed_in": "r²SCAN+rVV10", "starting_structure": "a guess, made by putting other elements into another crystal's structure, and relaxing or resizing it with learned potentials"}, "values": {"band_gap_eV": 6.53, "gap_type": "indirect", "valence_top_at": "zone-boundary point k = (0, 0, 0.5)", "conduction_bottom_at": "Γ", "least_direct_gap_eV": 6.57, "least_direct_gap_at": "Γ", "band_gap_with_spin_orbit_eV": 6.53, "least_direct_gap_with_spin_orbit_eV": 6.57}, "ground_state": {"method": "r²SCAN+rVV10", "program": "dft", "energy_above_hull_meV_per_atom": 0, "band_gap_eV": 5.01, "band_gap_with_spin_orbit_eV": 5.02, "magnetic_order": "none"}, "notes_on_the_results": {"on_the_method": {"known_error": "In our tests on 19 halides to which it gave over 6 eV, HSE06 was 2 eV narrower than the measured gap on average."}}, "run_times": {"this_property": ["HSE06 single point with band energies, 2 runs (15 atoms): 15 s (32 k-points, bands at 5 k-points) and 15 s (18 k-points, bands at 2 k-points) on 16 vCPUs (Intel Xeon).", "HSE06+SOC single point with band energies (15 atoms, 18 k-points, bands at 2 k-points): 1.8 min on 16 vCPUs (Intel Xeon).", "Together these used 36 vCPU-minutes."]}}